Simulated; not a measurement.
{"formula": "BaRuO3", "space_group": "P6_3/mmc", "property": "shifts of the vibrations at Γ with pressure", "method": {"name": "harmonic modes at Γ, from force constants by displacements in r²SCAN, in cells with 2% less and more volume, with the shape and atoms relaxed, in the same magnetic order", "program": "The DFT code, with our own scripts for the modes and their slopes", "known_error": "In our only test on a metal, Sb, the slope was nearly twice the measured one, while in 14 insulators without moments, half of 62 measured slopes, all under 10 cm⁻¹ per GPa, were met within 0.4."}, "notes": ["A Grüneisen parameter is −d ln ν/d ln V, and a slope is that times the frequency over the bulk modulus, both at zero pressure and 0 K.", "In our tests, two codes' Grüneisen parameters differed by up to 0.15 for lines above 170 cm⁻¹, and mostly by up to 0.4 for those from 90 to 150, and none under 90 was compared. For a line near 90 cm⁻¹ that pressure softens fast, they were −5.9 and −4.4.", "In our tests on 20 non-magnetic metals in r²SCAN, 1.5 times the k-points along each axis changed the highest line's Grüneisen parameter by 3% or less in 18, and by 10 and 14% in the other two.", "The k-points can move a metal's low modes far: in our tests a denser mesh raised one by half in one metal, and made a large imaginary one real in another.", "The remaining notes are on the crystal's structure and ground state.", "The measured crystal that matches it was made under high pressure, and may be only metastable at normal pressure.", "Without a U, r²SCAN can turn an insulating oxide or halide with moments into a metal.", "r²SCAN can give a metal moments that are too large, or that the real one lacks, and can choose the wrong order."], "caution": "Some of these results are doubtful; see the notes after them.", "values": {"highest_mode_slope_cm-1_per_GPa": 9.7, "highest_mode_gruneisen_parameter": 2.24, "least_gruneisen_parameter_of_modes_from_50_cm-1": null, "modes": [{"frequency_cm-1": 60, "symmetry": "E2u", "allowed_in": "neither Raman nor infrared", "gruneisen_parameter": 2.5, "slope_cm-1_per_GPa": 1.0, "kinetic_energy_and_motion": "Ba 53%, Ru 28%, O 18%"}, {"frequency_cm-1": 67, "symmetry": "E1g", "allowed_in": "Raman", "gruneisen_parameter": 1.1, "slope_cm-1_per_GPa": 0.5, "kinetic_energy_and_motion": "O 70%, Ba 19%"}, {"frequency_cm-1": 68, "symmetry": "E2g", "allowed_in": "Raman", "gruneisen_parameter": 1.0, "slope_cm-1_per_GPa": 0.5, "kinetic_energy_and_motion": "Ba 67%, O 19%"}, {"frequency_cm-1": 69, "symmetry": "A2g", "allowed_in": "neither Raman nor infrared", "gruneisen_parameter": 2.5, "slope_cm-1_per_GPa": 1.2, "kinetic_energy_and_motion": "O 100%"}, {"frequency_cm-1": 79, "symmetry": "B2u", "allowed_in": "neither Raman nor infrared", "gruneisen_parameter": 5.7, "slope_cm-1_per_GPa": 3.1, "kinetic_energy_and_motion": "Ba 92%"}, {"frequency_cm-1": 87, "symmetry": "B1g", "allowed_in": "neither Raman nor infrared", "gruneisen_parameter": 2.9, "slope_cm-1_per_GPa": 1.7, "kinetic_energy_and_motion": "Ba 98%"}, {"frequency_cm-1": 95, "symmetry": "A2u", "allowed_in": "infrared", "gruneisen_parameter": 2.6, "slope_cm-1_per_GPa": 1.7, "kinetic_energy_and_motion": "Ba 84%"}, {"frequency_cm-1": 99, "symmetry": "A1g", "allowed_in": "Raman", "gruneisen_parameter": 2.5, "slope_cm-1_per_GPa": 1.7, "kinetic_energy_and_motion": "Ba 99%"}, {"frequency_cm-1": 105, "symmetry": "E2g", "allowed_in": "Raman", "gruneisen_parameter": 0.9, "slope_cm-1_per_GPa": 0.6, "kinetic_energy_and_motion": "O 72%, Ba 28%"}, {"frequency_cm-1": 107, "symmetry": "B1g", "allowed_in": "neither Raman nor infrared", "gruneisen_parameter": 2.4, "slope_cm-1_per_GPa": 1.7, "kinetic_energy_and_motion": "Ba 99%"}, {"frequency_cm-1": 108, "symmetry": "E1u", "allowed_in": "infrared", "gruneisen_parameter": 2.2, "slope_cm-1_per_GPa": 1.6, "kinetic_energy_and_motion": "Ba 96%"}, {"frequency_cm-1": 112, "symmetry": "B2g", "allowed_in": "neither Raman nor infrared", "gruneisen_parameter": 1.4, "slope_cm-1_per_GPa": 1.1, "kinetic_energy_and_motion": "O 100%"}, {"frequency_cm-1": 113, "symmetry": "A2u", "allowed_in": "infrared", "gruneisen_parameter": 3.1, "slope_cm-1_per_GPa": 2.4, "kinetic_energy_and_motion": "Ba 66%, Ru 24%"}, {"frequency_cm-1": 116, "symmetry": "E1g", "allowed_in": "Raman", "gruneisen_parameter": 2.2, "slope_cm-1_per_GPa": 1.8, "kinetic_energy_and_motion": "Ba 80%, O 20%"}, {"frequency_cm-1": 118, "symmetry": "E2g", "allowed_in": "Raman", "gruneisen_parameter": 1.9, "slope_cm-1_per_GPa": 1.6, "kinetic_energy_and_motion": "Ba 87%"}, {"frequency_cm-1": 129, "symmetry": "E1u", "allowed_in": "infrared", "gruneisen_parameter": 2.8, "slope_cm-1_per_GPa": 2.5, "kinetic_energy_and_motion": "Ba 53%, Ru 32%"}, {"frequency_cm-1": 132, "symmetry": "E2u", "allowed_in": "neither Raman nor infrared", "gruneisen_parameter": 2.5, "slope_cm-1_per_GPa": 2.2, "kinetic_energy_and_motion": "Ba 46%, Ru 31%, O 22%"}, {"frequency_cm-1": 161, "symmetry": "B2u", "allowed_in": "neither Raman nor infrared", "gruneisen_parameter": 2.3, "slope_cm-1_per_GPa": 2.5, "kinetic_energy_and_motion": "Ru 68%, O 25%"}, {"frequency_cm-1": 161, "symmetry": "B1g", "allowed_in": "neither Raman nor infrared", "gruneisen_parameter": 1.6, "slope_cm-1_per_GPa": 1.7, "kinetic_energy_and_motion": "Ru 76%, O 21%"}, {"frequency_cm-1": 167, "symmetry": "E2g", "allowed_in": "Raman", "gruneisen_parameter": 2.2, "slope_cm-1_per_GPa": 2.5, "kinetic_energy_and_motion": "Ru 57%, O 25%, Ba 18%"}, {"frequency_cm-1": 192, "symmetry": "B1u", "allowed_in": "neither Raman nor infrared", "gruneisen_parameter": 1.36, "slope_cm-1_per_GPa": 1.8, "kinetic_energy_and_motion": "O 100%"}, {"frequency_cm-1": 202, "symmetry": "E1u", "allowed_in": "infrared", "gruneisen_parameter": 1.38, "slope_cm-1_per_GPa": 1.9, "kinetic_energy_and_motion": "O 77%, Ru 21%"}, {"frequency_cm-1": 234, "symmetry": "A1u", "allowed_in": "neither Raman nor infrared", "gruneisen_parameter": 1.13, "slope_cm-1_per_GPa": 1.8, "kinetic_energy_and_motion": "O 100%"}, {"frequency_cm-1": 235, "symmetry": "E1g", "allowed_in": "Raman", "gruneisen_parameter": 0.83, "slope_cm-1_per_GPa": 1.3, "kinetic_energy_and_motion": "Ru 81%, O 18%"}, {"frequency_cm-1": 240, "symmetry": "E2u", "allowed_in": "neither Raman nor infrared", "gruneisen_parameter": 0.73, "slope_cm-1_per_GPa": 1.2, "kinetic_energy_and_motion": "O 94%"}, {"frequency_cm-1": 242, "symmetry": "E1u", "allowed_in": "infrared", "gruneisen_parameter": 1.17, "slope_cm-1_per_GPa": 1.9, "kinetic_energy_and_motion": "O 79%, Ru 20%"}, {"frequency_cm-1": 246, "symmetry": "A1g", "allowed_in": "Raman", "gruneisen_parameter": 2.49, "slope_cm-1_per_GPa": 4.2, "kinetic_energy_and_motion": "Ru 76%, O 24%"}, {"frequency_cm-1": 251, "symmetry": "A2g", "allowed_in": "neither Raman nor infrared", "gruneisen_parameter": 1.43, "slope_cm-1_per_GPa": 2.4, "kinetic_energy_and_motion": "O 100%"}, {"frequency_cm-1": 251, "symmetry": "A2u", "allowed_in": "infrared", "gruneisen_parameter": 1.24, "slope_cm-1_per_GPa": 2.1, "kinetic_energy_and_motion": "Ru 62%, O 37%"}, {"frequency_cm-1": 254, "symmetry": "E2u", "allowed_in": "neither Raman nor infrared", "gruneisen_parameter": 1.38, "slope_cm-1_per_GPa": 2.4, "kinetic_energy_and_motion": "O 50%, Ru 50%"}, {"frequency_cm-1": 259, "symmetry": "B2u", "allowed_in": "neither Raman nor infrared", "gruneisen_parameter": null, "slope_cm-1_per_GPa": null, "kinetic_energy_and_motion": "Ru 82%, O 17%"}, {"frequency_cm-1": 275, "symmetry": "B1u", "allowed_in": "neither Raman nor infrared", "gruneisen_parameter": 1.33, "slope_cm-1_per_GPa": 2.5, "kinetic_energy_and_motion": "O 100%"}, {"frequency_cm-1": 280, "symmetry": "E1u", "allowed_in": "infrared", "gruneisen_parameter": 1.27, "slope_cm-1_per_GPa": 2.4, "kinetic_energy_and_motion": "Ru 54%, O 46%"}, {"frequency_cm-1": 283, "symmetry": "A2u", "allowed_in": "infrared", "gruneisen_parameter": 0.94, "slope_cm-1_per_GPa": 1.8, "kinetic_energy_and_motion": "Ru 51%, O 48%"}, {"frequency_cm-1": 286, "symmetry": "E2u", "allowed_in": "neither Raman nor infrared", "gruneisen_parameter": 1.26, "slope_cm-1_per_GPa": 2.5, "kinetic_energy_and_motion": "Ru 77%, O 23%"}, {"frequency_cm-1": 310, "symmetry": "B2u", "allowed_in": "neither Raman nor infrared", "gruneisen_parameter": 0.71, "slope_cm-1_per_GPa": 1.5, "kinetic_energy_and_motion": "O 70%, Ru 30%"}, {"frequency_cm-1": 311, "symmetry": "E2g", "allowed_in": "Raman", "gruneisen_parameter": 0.71, "slope_cm-1_per_GPa": 1.5, "kinetic_energy_and_motion": "O 98%"}, {"frequency_cm-1": 312, "symmetry": "E1g", "allowed_in": "Raman", "gruneisen_parameter": 0.81, "slope_cm-1_per_GPa": 1.7, "kinetic_energy_and_motion": "O 99%"}, {"frequency_cm-1": 321, "symmetry": "B1g", "allowed_in": "neither Raman nor infrared", "gruneisen_parameter": 0.33, "slope_cm-1_per_GPa": 0.7, "kinetic_energy_and_motion": "O 96%"}, {"frequency_cm-1": 347, "symmetry": "A1g", "allowed_in": "Raman", "gruneisen_parameter": 0.71, "slope_cm-1_per_GPa": 1.7, "kinetic_energy_and_motion": "O 86%"}, {"frequency_cm-1": 371, "symmetry": "E2g", "allowed_in": "Raman", "gruneisen_parameter": 0.04, "slope_cm-1_per_GPa": 0.1, "kinetic_energy_and_motion": "O 87%"}, {"frequency_cm-1": 374, "symmetry": "E1u", "allowed_in": "infrared", "gruneisen_parameter": 0.09, "slope_cm-1_per_GPa": 0.2, "kinetic_energy_and_motion": "O 83%, Ru 17%"}, {"frequency_cm-1": 418, "symmetry": "E2u", "allowed_in": "neither Raman nor infrared", "gruneisen_parameter": 1.19, "slope_cm-1_per_GPa": 3.4, "kinetic_energy_and_motion": "O 96%; stretches Ru–O"}, {"frequency_cm-1": 422, "symmetry": "E1g", "allowed_in": "Raman", "gruneisen_parameter": 1.19, "slope_cm-1_per_GPa": 3.4, "kinetic_energy_and_motion": "O 96%; stretches Ru–O"}, {"frequency_cm-1": 448, "symmetry": "A2u", "allowed_in": "infrared", "gruneisen_parameter": 1.25, "slope_cm-1_per_GPa": 3.8, "kinetic_energy_and_motion": "O 84%, Ru 16%; stretches Ru–O"}, {"frequency_cm-1": 469, "symmetry": "B1g", "allowed_in": "neither Raman nor infrared", "gruneisen_parameter": 1.03, "slope_cm-1_per_GPa": 3.3, "kinetic_energy_and_motion": "O 83%, Ru 16%; stretches Ru–O"}, {"frequency_cm-1": 495, "symmetry": "E1u", "allowed_in": "infrared", "gruneisen_parameter": 1.8, "slope_cm-1_per_GPa": 6.1, "kinetic_energy_and_motion": "O 85%, Ru 15%; stretches Ru–O"}, {"frequency_cm-1": 510, "symmetry": "B2u", "allowed_in": "neither Raman nor infrared", "gruneisen_parameter": 2.81, "slope_cm-1_per_GPa": 9.8, "kinetic_energy_and_motion": "O 93%; stretches Ru–O"}, {"frequency_cm-1": 523, "symmetry": "E2g", "allowed_in": "Raman", "gruneisen_parameter": 0.94, "slope_cm-1_per_GPa": 3.3, "kinetic_energy_and_motion": "O 87%; stretches Ru–O"}, {"frequency_cm-1": 529, "symmetry": "A2u", "allowed_in": "infrared", "gruneisen_parameter": 2.74, "slope_cm-1_per_GPa": 9.9, "kinetic_energy_and_motion": "O 98%; stretches Ru–O"}, {"frequency_cm-1": 537, "symmetry": "E2u", "allowed_in": "neither Raman nor infrared", "gruneisen_parameter": 2.95, "slope_cm-1_per_GPa": 10.8, "kinetic_energy_and_motion": "O 96%; stretches Ru–O"}, {"frequency_cm-1": 568, "symmetry": "E1u", "allowed_in": "infrared", "gruneisen_parameter": 2.01, "slope_cm-1_per_GPa": 7.8, "kinetic_energy_and_motion": "O 98%; stretches Ru–O"}, {"frequency_cm-1": 582, "symmetry": "A1g", "allowed_in": "Raman", "gruneisen_parameter": 1.37, "slope_cm-1_per_GPa": 5.4, "kinetic_energy_and_motion": "O 91%; stretches Ru–O"}, {"frequency_cm-1": 601, "symmetry": "E1g", "allowed_in": "Raman", "gruneisen_parameter": 2.85, "slope_cm-1_per_GPa": 11.7, "kinetic_energy_and_motion": "O 98%; stretches Ru–O"}, {"frequency_cm-1": 603, "symmetry": "B2u", "allowed_in": "neither Raman nor infrared", "gruneisen_parameter": 1.32, "slope_cm-1_per_GPa": 5.4, "kinetic_energy_and_motion": "O 92%; stretches Ru–O"}, {"frequency_cm-1": 622, "symmetry": "E2g", "allowed_in": "Raman", "gruneisen_parameter": 2.42, "slope_cm-1_per_GPa": 10.2, "kinetic_energy_and_motion": "O 99%; stretches Ru–O"}, {"frequency_cm-1": 636, "symmetry": "A1g", "allowed_in": "Raman", "gruneisen_parameter": 1.99, "slope_cm-1_per_GPa": 8.6, "kinetic_energy_and_motion": "O 99%; stretches Ru–O"}, {"frequency_cm-1": 636, "symmetry": "B1g", "allowed_in": "neither Raman nor infrared", "gruneisen_parameter": 2.24, "slope_cm-1_per_GPa": 9.7, "kinetic_energy_and_motion": "O 99%; stretches Ru–O"}], "bulk_modulus_GPa": 147, "percent_change_of_axes_for_1_percent_of_volume": {"a": 0.33, "c": 0.34}}, "structure": {"cell": {"a": 5.744, "c": 14.124}, "sites": [["Ba", "2b", 0, 0, 0.25], ["Ba", "4f", "1/3", "2/3", 0.0906], ["Ru", "2a", 0, 0, 0], ["Ru", "4f", "1/3", "2/3", 0.6564], ["O", "6h", 0.5148, 0.0296, 0.25], ["O", "12k", 0.1645, 0.329, 0.5801]], "relaxed_in": "r²SCAN", "starting_structure": "a measured one from the Crystallography Open Database"}, "ground_state": {"method": "r²SCAN", "program": "dft", "energy_above_hull_meV_per_atom": 0, "magnetic_order": "ferromagnetic"}, "notes_on_the_results": {"notes": ["The line at 259 cm⁻¹ moves too unevenly on the two sides to have a single slope. Squeezing and stretching give Grüneisen parameters of 2.15 and 0.93. Any other figure for such a line is the mean of the two sides', and counts as no value.", "If it's really a metal, free electrons largely hide the infrared lines.", "A separate calculation of its harmonic spectrum, by frozen waves, found no imaginary mode at its own wavevectors.", "The remaining notes are on the crystal's structure and ground state.", "The Ru ions lie on a symmetry axis and, by a rough count from the net moment, may have their d level partly filled, and no run started from a Jahn–Teller distortion that alternates from ion to ion. So r²SCAN could have missed a gap that needs such a distortion, or an order of the orbitals or charges.", "The ground state leaves out spin–orbit coupling, which is strong on Ru, and can change or remove the moments, and with them the order and any gap."]}, "run_times": {"this_property": ["r²SCAN relaxation in a fixed cell, 5 runs (30 atoms, 324 k-points, spin-polarised): from 49 s (1 step) to 89 s (5 steps) on 16 vCPUs (AMD EPYC), summing to 5.8 min.", "r²SCAN finite-difference Γ-point phonons with their ground state, 3 runs (30 atoms, 324 k-points, spin-polarised): 36 to 68 min each on 16 vCPUs (AMD EPYC), summing to 2.7 h.", "Together these used 45 vCPU-hours."]}}